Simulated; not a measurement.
{"formula": "CsPbMgCl6", "space_group": "P312", "property": "a calculation that gave no result", "of": {"calculation": "a fit to the energies of spin orders", "settings": {"transition": "Néel"}}, "method": {"name": "a fit to the energies of spin orders, for the crystal as relaxed in r²SCAN+rVV10", "program": "The DFT code for the ground state"}, "notes": ["The remaining notes are on the crystal's structure and ground state.", "r²SCAN+rVV10 can choose the wrong magnetic order, or give one to a crystal that really has none."], "caution": "The crystal's structure or ground state is in some doubt; see the notes after the results.", "structure": {"cell": {"a": 6.752, "c": 7.677}, "sites": [["Cs", "1a", 0, 0, 0], ["Pb", "1d", "1/3", "2/3", 0.5], ["Mg", "1f", "2/3", "1/3", 0.5], ["Cl", "6l", 0.382, 0.0226, 0.3054]], "relaxed_in": "r²SCAN+rVV10", "starting_structure": "a calculated one from the Alexandria database"}, "ground_state": {"method": "r²SCAN+rVV10", "program": "dft", "energy_above_hull_meV_per_atom": 106, "magnetic_order": "antiferromagnetic", "kind_of_order_is_decided_in_this_method": false}, "notes_on_the_results": {"notes": ["The calculation in r²SCAN+rVV10 gave no ordering temperature. The couplings were to be fitted to the energies of collinear orders. 14 runs were made, in cells of up to 18 atoms, of which 10 are left out, for moments that changed their sizes or directions. The k-meshes have 36 to 81 points. That leaves too few to fix the couplings, so there are no values. Spins that turn over or change size with their order don't follow a Heisenberg model.", "The remaining notes are on the crystal's structure and ground state.", "The magnetic order is undecided, since the lowest states are too close to rank with confidence.", "The gap depends on the order: in r²SCAN+rVV10 and on the same k-points, another state, with a net moment of 1.0 μB per formula unit, has a gap that is 0.10 eV narrower.", "In r²SCAN+rVV10, a gap as narrow as this crystal's is often half the real one, or less.", "By the formula's charges, its Pb has a partly filled s shell, so in the real crystal those ions may split into two valences, and have no moments. In our tests the lowest forms of BaBiO₃, SrBiO₃ and BiO₂ had two Bi sites and no moments."]}, "run_times": {"this_calculation": ["r²SCAN+rVV10 single point, 11 runs (spin-polarised): from 8 s (18 atoms, 48 k-points) to 33 s (18 atoms, 36 k-points) on 16 vCPUs, summing to 3.6 min.", "r²SCAN+rVV10 single point, 3 runs (9 atoms, 81 k-points, spin-polarised): 19 to 20 s each on 4 vCPUs (Intel Xeon), summing to 59 s.", "Together these used 62 vCPU-minutes."]}}